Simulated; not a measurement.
{"formula": "Ba2VN3", "space_group": "Cmce", "property": "spin–orbit splittings at the band edges", "method": {"name": "r²SCAN with spin–orbit coupling", "program": "dft", "known_error": "In our tests on 11 semiconductors with no atom heavier than tellurium, r²SCAN's split-off energies were typically 5% under the measured ones (in Carrier and Wei, arXiv:cond-mat/0403409), while its gaps are usually too narrow, and its spin splittings have had only one test against measurement (Sakano et al., arXiv:1205.3005)."}, "notes": ["The bands, and so the gap, were made self-consistent with spin–orbit coupling, with no atom moved.", "The crystal has an inversion, which with time reversal keeps every level twofold, so no band's spins are split.", "The remaining notes are on the crystal's structure and ground state.", "The gap in r²SCAN is typically 20 to 30% too narrow, by our tests."], "caution": "The crystal's structure or ground state is in some doubt; see the notes after the results.", "structure": {"cell": {"a": 5.885, "b": 11.576, "c": 12.997}, "sites": [["Ba", "8f", 0, 0.0557, 0.1457], ["Ba", "8f", 0, 0.1411, 0.5775], ["V", "8f", 0, 0.245, 0.3321], ["N", "8e", 0.25, 0.277, 0.25], ["N", "8f", 0, 0.0961, 0.3658], ["N", "8f", 0, 0.1665, 0.9426]], "relaxed_in": "r²SCAN", "starting_structure": "a guess, made by putting other elements into a known structure and scaling its cell"}, "values": {"r²SCAN_gap_without_the_coupling_eV": 1.78, "r²SCAN_gap_with_the_coupling_eV": 1.78, "valence_top_at": "Γ", "conduction_bottom_at": "Γ", "valence_spin_splitting_meV": 0, "valence_spin_splitting_coefficient_α_eV_Å": 0, "conduction_spin_splitting_meV": 0, "conduction_spin_splitting_coefficient_α_eV_Å": 0}, "ground_state": {"method": "r²SCAN", "program": "dft", "energy_above_hull_meV_per_atom": 0, "magnetic_order": "none"}, "notes_on_the_results": {"notes": ["Without the coupling, neither edge is a threefold level that lies clear of the other bands, so no split-off energy is given.", "The remaining notes are on the crystal's structure and ground state.", "The crystal's relaxation began in space group C2/c with 24 atoms in the primitive cell, and ended within 0.03 Å of the higher symmetry of space group Cmce.", "Learned potentials relaxed some other structures of this formula and put them higher, and DFT didn't calculate them, so one may still be lower."]}, "run_times": {"this_property": ["r²SCAN+SOC single point with band energies (24 atoms, 24 k-points, with a search for the band edges over many further k-points): 28 s on 16 vCPUs (AMD EPYC)."]}}